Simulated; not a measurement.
{"formula": "Mn2VGa", "space_group": "Fm-3m", "property": "Raman spectrum", "method": {"name": "harmonic modes at Γ, from force constants by displacements in r²SCAN", "program": "The DFT code, with our own scripts for the modes and their symmetries", "known_error": "In our tests on 8 metals, half of 23 measured Raman lines were met within 2.1%, but three were 13 to 15% off."}, "notes": ["The lines' areas aren't calculated.", "Scattering by magnons is left out.", "The k-points can move a metal's low modes far: in our tests a denser mesh raised one by half in one metal, and made a large imaginary one real in another.", "The remaining notes are on the crystal's structure and ground state.", "r²SCAN can give a metal moments that are too large, or that the real one lacks, and can choose the wrong order.", "r²SCAN's large moments on Mn made several metals' volumes over 5% too large in our tests."], "caution": "Some of these results are doubtful; see the notes after them.", "structure": {"cell": {"a": 6.052}, "sites": [["Mn", "8c", 0.25, 0.25, 0.25], ["V", "4a", 0, 0, 0], ["Ga", "4b", 0.5, 0.5, 0.5]], "relaxed_in": "r²SCAN", "starting_structure": "a calculated one from the Materials Project"}, "values": {"lines_allowed_by_symmetry": 1, "strongest_line_cm-1": 191, "strongest_line_percent_of_area": null, "strongest_line_efficiency_1e-9_per_cm_per_sr": null, "total_efficiency_1e-9_per_cm_per_sr": null, "lines": [{"frequency_cm-1": 191, "symmetry": "T2g", "kinetic_energy_and_motion": "Mn 100%"}], "optical_modes_by_where_symmetry_allows_them": {"Raman": "T2g", "infrared": "2T1u"}}, "ground_state": {"method": "r²SCAN", "program": "dft", "energy_above_hull_meV_per_atom": 0, "magnetic_order": "ferrimagnetic"}, "notes_on_the_results": {"notes": ["In r²SCAN the crystal has no gap, so any laser would be in resonance.", "A separate calculation of its harmonic spectrum, by frozen waves, found no imaginary mode at its own wavevectors."]}, "run_times": {"this_property": ["r²SCAN finite-difference Γ-point phonons with their ground state (4 atoms, 15×15×15 k-mesh, spin-polarised): 75 s on 16 vCPUs (AMD EPYC)."]}}